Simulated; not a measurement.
{"series": "A molecule parts over two of the surface's atoms (the etchant: HCl; the surface: amorphous HfO₂ with 6.7 OH per nm²; the atoms to which its halves are drawn: Hf and OH)", "what_changes": "the proton's relay", "about": "These values are gathered from the members' own records, and the series may have further members that aren't given here. A pair of members is compared in the methods that have both. The methods disagree on it if two put it in opposite orders, each by more than any stated margin, and it's otherwise too close to tell if one is within that margin. Signs are counted likewise. A percentage is null where the mean size is within the margin. Agreement between methods doesn't show that they're right.", "quantities": [{"quantity": "the reaction energy, in eV", "methods_and_checks": ["Plane-wave PAW DFT on slabs in the DFT code, with no zero-point terms. A learned potential proposed the structures, r²SCAN+rVV10 converged them, and any other method is a single point on those. This sort of step hasn't been checked against measurements. Where 17 saddles from the same search were set against experiments, mostly for small molecules on silicon and metals, r²SCAN+rVV10's energy from the gas was off by 0.38 eV on average (70% of their mean size), and too low in 16. RPBE has no dispersion term, so can put a state that dispersion binds, as it does a large adsorbed molecule, far too high. The methods' agreement is therefore also counted without it. A relay comes back unchanged, so it can't change this energy. Any differences here only show which forms of the surface and the product each case's search found."], "members": [{"member": "H₂O", "note": "Its own record lists a doubt. It's to the lowest product found, which is at another bond or site than the path. The path's own is -0.58 eV in r²SCAN+rVV10.", "r²SCAN+rVV10": -0.69, "HSE06-D3(BJ)": -0.8, "rev-vdW-DF2": -0.64, "RPBE": -0.64, "ωB97M-V": -0.71}, {"member": "none", "note": "Its own record lists a doubt. It's to the lowest product found. The path's own is +0.55 eV in r²SCAN+rVV10.", "r²SCAN+rVV10": -0.69, "HSE06-D3(BJ)": -0.8, "rev-vdW-DF2": -0.64, "RPBE": -0.64, "ωB97M-V": -0.71}], "agreement": {"margin": 0.03, "all methods but RPBE": {"on_each_member's_sign": {"agree": 2, "disagree": 0}, "on_each_pair's_order": {"agree": 0, "disagree": 0, "too_close_to_tell": 1}}, "all methods": {"on_each_member's_sign": {"agree": 2, "disagree": 0}, "on_each_pair's_order": {"agree": 0, "disagree": 0, "too_close_to_tell": 1}}, "HSE06-D3(BJ) against r²SCAN+rVV10": {"on_each_member's_sign": {"agree": 2, "disagree": 0}, "on_each_pair's_order": {"agree": 0, "disagree": 0, "too_close_to_tell": 1}, "mean_difference": -0.11, "mean_absolute_difference_as_percent_of_the_mean_size": 15.9, "mean_absolute_difference_in_changes_between_members_as_percent_of_their_mean_size": null}, "rev-vdW-DF2 against r²SCAN+rVV10": {"on_each_member's_sign": {"agree": 2, "disagree": 0}, "on_each_pair's_order": {"agree": 0, "disagree": 0, "too_close_to_tell": 1}, "mean_difference": 0.05, "mean_absolute_difference_as_percent_of_the_mean_size": 7.2, "mean_absolute_difference_in_changes_between_members_as_percent_of_their_mean_size": null}, "ωB97M-V against r²SCAN+rVV10": {"on_each_member's_sign": {"agree": 2, "disagree": 0}, "on_each_pair's_order": {"agree": 0, "disagree": 0, "too_close_to_tell": 1}, "mean_difference": -0.02, "mean_absolute_difference_as_percent_of_the_mean_size": 2.9, "mean_absolute_difference_in_changes_between_members_as_percent_of_their_mean_size": null}, "RPBE against r²SCAN+rVV10": {"on_each_member's_sign": {"agree": 2, "disagree": 0}, "on_each_pair's_order": {"agree": 0, "disagree": 0, "too_close_to_tell": 1}, "mean_difference": 0.05, "mean_absolute_difference_as_percent_of_the_mean_size": 7.2, "mean_absolute_difference_in_changes_between_members_as_percent_of_their_mean_size": null}}}]}